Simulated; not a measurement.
{"subject": "A step of wet etching: the Si–H bond of Si(GeH₃)₃–H, attacked in water by peracetic acid, as an oxidant, with 3 further water molecules", "context": "The cluster is a free molecule that stands for one site of SiGe, with no lattice to hold it. The etchant is met in mixtures of HF, H₂O₂ and acetic acid. Clusters and etchants are crossed systematically, so this needn't be a workable etch, and one step's rate isn't a film's etch rate.", "cluster_smiles": "[GeH3][Si:1]([GeH3])([GeH3])[H:2]", "etchant_smiles": "[OH:3][O:4]C(C)=O", "numbered_atoms": "1 is the centre, 2 leaves it, and 3 or an atom like it attacks, and parts from 4. Protons on N, O, S and halogens are free to move, so the names are of the starting forms.", "total_charge": 0, "method": {"search": "A learned potential (OrbMol-v2), with a correction for the solvent that we fitted to DFT, searched at random for the complexes, intermediates and saddles, with protons passing directly or by way of the other molecules. It kept only paths on which the named etchant breaks the named bond, though a water may bind the centre too, and which leave the cluster's other bonds whole. So an attack by another of the molecules, on another bond or on a capping group may be faster. Most of that search ran on a quicker network that we taught to copy the potential, which then refined the lowest. A further search sought only a 1,2-shift, in which the oxidant's O binds one end of the bond, and the other end moves on to it as the oxidant splits. All structures are closed shells, so no path by way of radicals, or of the solid's own electrons and holes, was searched.", "structures_and_vibrations": "B3LYP-D4 in PySCF, in a C-PCM continuum of water with SMD's radii (but at least 2 Å for metals), then converged the lowest candidates, followed each saddle downhill to both its ends by relaxations in short steps, and gave the vibrations, by differences of its forces. Its basis is def2-SVP on H to F, and def2-TZVP on heavier atoms without the main groups' f functions, with diffuse functions on N, chalcogens and halogens. Every structure, vibration and energy here is from DFT or beyond. ", "energies": "Final energies are single points by PySCF, in the def2-TZVPD basis with density fitting, in SMD's continuum of water at 25 °C, with SMD18's radii for Br and I and at least 2 Å for each metal. Elements past Kr have def2's scalar-relativistic core potentials, and there is no other relativity, no spin–orbit coupling and no counterpoise correction. The second continuum is C-PCM, with 1.2 times the van der Waals radii (1.32 Å for H, and at least 2.4 Å for metals) and no surface tensions. The values in a vacuum are on the same structures. There most ions with two or more negative charges don't bind their last electrons, which only the basis holds in. CCSD(T) is a composite estimate of its basis limit in a vacuum, with ωB97M-V's solvation energy added: Hartree–Fock in quadruple zeta, MP2's correlation extrapolated from triple and quadruple zeta (both by PySCF), and Psi4's DLPNO-CCSD(T) less its local MP2 in triple zeta, with its normal cut-offs, but for a tight one on pairs and looser ones on triples. The bases are jun-cc-pV(n+d)Z for H, B to F and Al to Cl, cc-pwCVnZ for the d block, and aug-cc-pwCVnZ less its highest diffuse shell for the heavier p block, with core potentials from Cu on. The d block's outer cores and the heavier p block's d shells are correlated, and other cores are frozen. On 14 small reactions of ours, the local approximation was 0.014 eV (0.6% of their mean size) from canonical CCSD(T) on average, and at most 0.04 eV (3%), and bound every complex a little too weakly.", "charges_and_bond_orders": "Charges, Wiberg's bond orders (both in intrinsic atomic orbitals) and frontier levels are ωB97M-V's in SMD. Atoms are numbered by their lines in that point's own structure, and angles are in degrees.", "free_energies": "A free energy adds to each method's energy the zero-point and thermal terms of a rigid rotor and harmonic oscillator, with Grimme's free-rotor entropy for soft modes, at 1 mol/L. Each state is the lowest arrangement that was found for it, with no symmetry number or entropy of conformers, so values are for one bond. Changes of conformer and of hydrogen bonds, the moves of protons away from an intermediate's centre or within the reactants' and products' complexes, and a metal's uptake of water are all taken to be fast.", "barriers_and_rates": "The barrier is the largest rise in free energy along the path, from the separate reactants, their complex, or any intermediate that is reached before that rise's top. B3LYP-D4, with estimated thermal terms, judges which minima off the path are so reached. But where such a minimum seemed deep enough to raise the barrier, and its way in lay within about 30 kJ/mol of that top, ωB97M-V at 25 °C settles it for all methods. Every method's barrier is along the path that is lowest by ωB97M-V, which needn't be its own lowest. Rates are Eyring's, with no tunnelling or recrossing. The continuum is that of pure water at 25 °C at every temperature, which is a rough stand-in for a hot or concentrated bath, and its own entropy is counted in the energy. Bringing molecules together costs a gas's entropy here, so a barrier from the separate reactants probably grows too fast with temperature, by roughly 15 kJ/mol in 100 K, and these rates give no reliable activation energy."}, "known_errors": "These calculations missed their check against measurements, in every method. On 31 measured rates of molecules in water, ωB97M-V's barriers are 13 kJ/mol (17%) off on average, which is over a hundredfold in rate. It orders 49 of 53 clearly different pairs of molecules' rates rightly, but its differences are about as far off as the measured ones are large. Against 19 etch rates of Si, Ge and their compounds, each taken as one site's barrier, it's 27 kJ/mol (30%) off, and orders only 16 of 21 clear pairs rightly, so it doesn't predict selectivities. Its 22 activation energies are 30 kJ/mol (51%) too low on average. No molecule tested an oxidation, fluoride's attack on Si, or any bond of Si or Ge but Si–O, and nothing tested HfO₂, ZrO₂, a low-k film or any III–V compound but AlN. For Si–Si and Si–H bonds, ωB97M-V's barriers are 4 kJ/mol (5%) off on average against five etch rates of silicon, in baths with no oxidant. In our oxidations by peroxides, ωB97M-V is on average 14 kJ/mol (about 12% of the barrier) above CCSD(T) at 100 highest saddles whose O–O is over 1.7 Å, by up to 49, but on average level with it at 292 shorter ones. So a barrier with a long O–O is probably too high, and its choice between two mechanisms with unlike O–O lengths is unreliable. The products' complex is the lowest oxidised form that was found, which may lie further steps beyond the last saddle. In our own tests, three new searches in place of the one, with an earlier and less thorough way of following them up, moved 102 barriers by 4 kJ/mol (6%) on average, 13 of them by over 10, and by at most 26. Converging and vibrating the structures again in a triple-zeta basis on every atom moved 21 smaller cases' barriers by 1.2 kJ/mol (1.4%) on average, and by at most 4. The forces leave out the grid's response. Adding it, on a finer grid, moved 34 structures' free energies by 0.3 kJ/mol on average (0.4% of a typical barrier), and by at most 3.", "separate_reactants": {"about": "The zero of every level is the cluster alone at 1 mol/L, and the etchant together with its waters at 1 mol/L, each in the continuum.", "cluster": {"centre": "Si2", "centre's_charge": 0.14, "centre's_neighbours": [{"atoms": "Si2–H8", "group": "H, which leaves", "length_ang": 1.49, "bond_order": 0.96, "charge": -0.1}, {"atoms": "Si2–Ge1", "group": "GeH₃", "length_ang": 2.39, "bond_order": 0.99, "charge": 0.24, "angle_from_the_leaving_atom": 109}, {"atoms": "Si2–Ge3", "group": "GeH₃", "length_ang": 2.391, "bond_order": 0.99, "charge": 0.24, "angle_from_the_leaving_atom": 109}, {"atoms": "Si2–Ge4", "group": "GeH₃", "length_ang": 2.39, "bond_order": 0.99, "charge": 0.24, "angle_from_the_leaving_atom": 109}], "highest_filled_eV": -9.488, "lowest_empty_eV": 1.269}, "etchant_with_its_waters": {"molecules": "C₂H₄O₃ + 3 H₂O", "highest_filled_eV": -11.032}}, "mechanism": "oxidation in one step", "lowest_path_found": [{"point": "the reactants' complex", "molecules": "C₂H₄O₃ + Ge₃SiH₁₀ + 3 H₂O", "free_energy_at_25_C_kJ_per_mol": {"ωB97M-V": 19.4, "PBE0-D3(BJ)": 17.4, "r²SCAN-D4": 21.3, "LC-ωPBE-D3(BJ)": 16.5, "ωB97M-V in C-PCM": 34.8}, "energy_without_thermal_terms_by_ωB97M-V_kJ_per_mol": -33.4, "centre": "Si2", "centre's_charge": 0.12, "centre's_neighbours": [{"atoms": "Si2–H5", "group": "H, which leaves", "length_ang": 1.485, "bond_order": 0.95, "charge": -0.11}, {"atoms": "Si2–Ge1", "group": "GeH₃", "length_ang": 2.389, "bond_order": 0.99, "charge": 0.25, "angle_from_the_leaving_atom": 109}, {"atoms": "Si2–Ge3", "group": "GeH₃", "length_ang": 2.39, "bond_order": 0.99, "charge": 0.25, "angle_from_the_leaving_atom": 109}, {"atoms": "Si2–Ge4", "group": "GeH₃", "length_ang": 2.389, "bond_order": 0.99, "charge": 0.25, "angle_from_the_leaving_atom": 109}]}, {"point": "saddle 1", "what": "Between the two ends of its descents, Si2–O6 forms, H5–O6 forms, Si2–H5 breaks, O6–O7 breaks and H29 moves from O6 to O12.", "unstable_mode_per_cm": "775i", "that_mode_mostly_changes": ["H5–O6", "Si2–H5"], "free_energy_at_25_C_kJ_per_mol": {"ωB97M-V": 141.2, "PBE0-D3(BJ)": 107.7, "r²SCAN-D4": 74.6, "LC-ωPBE-D3(BJ)": 160.1, "ωB97M-V in C-PCM": 157.2}, "energy_without_thermal_terms_by_ωB97M-V_kJ_per_mol": 93.2, "centre": "Si2", "centre's_charge": 0.17, "centre's_neighbours": [{"atoms": "Si2–H5", "group": "H, which leaves", "length_ang": 1.59, "bond_order": 0.64, "charge": 0.0}, {"atoms": "Si2–Ge1", "group": "GeH₃", "length_ang": 2.391, "bond_order": 0.99, "charge": 0.27, "angle_from_the_leaving_atom": 105}, {"atoms": "Si2–Ge3", "group": "GeH₃", "length_ang": 2.393, "bond_order": 0.98, "charge": 0.27, "angle_from_the_leaving_atom": 102}, {"atoms": "Si2–Ge4", "group": "GeH₃", "length_ang": 2.391, "bond_order": 0.99, "charge": 0.26, "angle_from_the_leaving_atom": 109}, {"atoms": "Si2–O6", "group": "OH(O)", "length_ang": 2.941, "bond_order": 0.11, "charge": -0.44, "hydrogen_bonds_accepted": 0, "angle_from_the_leaving_atom": 5}], "other_changing_bonds": [{"atoms": "H5–O6", "length_ang": 1.366, "bond_order": 0.29}, {"atoms": "O6–O7", "length_ang": 1.761, "bond_order": 0.6}, {"atoms": "O6–H29", "length_ang": 1.02, "bond_order": 0.67}]}, {"point": "the products' complex", "molecules": "Ge₃SiH₁₀O + C₂H₄O₂ + 3 H₂O", "free_energy_at_25_C_kJ_per_mol": {"ωB97M-V": -384.9, "PBE0-D3(BJ)": -381.4, "r²SCAN-D4": -377.7, "LC-ωPBE-D3(BJ)": -388.6, "ωB97M-V in C-PCM": -375.2}, "energy_without_thermal_terms_by_ωB97M-V_kJ_per_mol": -450.4, "centre": "Si2", "centre's_charge": 0.62, "centre's_neighbours": [{"atoms": "Si2–H5", "group": "H(O), which leaves", "length_ang": 2.957, "bond_order": 0, "charge": 0.39}, {"atoms": "Si2–Ge1", "group": "GeH₃", "length_ang": 2.399, "bond_order": 0.94, "charge": 0.2}, {"atoms": "Si2–Ge3", "group": "GeH₃", "length_ang": 2.399, "bond_order": 0.94, "charge": 0.19}, {"atoms": "Si2–Ge4", "group": "GeH₃", "length_ang": 2.392, "bond_order": 0.97, "charge": 0.22}, {"atoms": "Si2–O6", "group": "OH", "length_ang": 1.673, "bond_order": 0.75, "charge": -0.88, "hydrogen_bonds_accepted": 0}]}], "barrier": {"at_25_C_kJ_per_mol": {"ωB97M-V": 141.2, "PBE0-D3(BJ)": 107.7, "r²SCAN-D4": 74.6, "LC-ωPBE-D3(BJ)": 160.1, "ωB97M-V in C-PCM": 157.2}, "range_over_the_methods_kJ_per_mol": 85.5, "that_range_as_percent_of_ωB97M-V's_barrier": 61, "by_ωB97M-V_it_runs": "from the separate reactants to saddle 1", "its_parts_by_ωB97M-V_kJ_per_mol": {"energy_in_a_vacuum": 115.1, "the_continuum": -22.0, "zero_point_energy": -4.3, "thermal_enthalpy": 2.5, "minus_T_times_entropy": 49.8}, "the_same_rise_by_the_structures'_B3LYP-D4_kJ_per_mol": 99.2}, "rates": [{"celsius": 25, "barrier_by_ωB97M-V_kJ_per_mol": 141.2, "log10_of_the_rate_per_second_with_1_mol_per_L_of_etchant": {"ωB97M-V": -11.9, "PBE0-D3(BJ)": -6.1, "r²SCAN-D4": -0.3, "LC-ωPBE-D3(BJ)": -15.2, "ωB97M-V in C-PCM": -14.7}, "log10_of_the_dilute_rate_constant_from_the_separate_reactants_by_ωB97M-V_L_per_mol_s": -11.9}, {"celsius": 80, "barrier_by_ωB97M-V_kJ_per_mol": 151.0, "log10_of_the_rate_per_second_with_1_mol_per_L_of_etchant": {"ωB97M-V": -9.5, "PBE0-D3(BJ)": -4.5, "r²SCAN-D4": 0.4, "LC-ωPBE-D3(BJ)": -12.3, "ωB97M-V in C-PCM": -11.8}}], "another_path": {"mechanism": "oxidation in several steps", "points": ["the reactants' complex", {"point": "saddle 2", "what": "Between the two ends of its descents, Si2–O6 forms, H28 moves from O6 to O11 and H32 moves from O11 to O13.", "unstable_mode_per_cm": "170i", "that_mode_mostly_changes": ["O11–H32", "O13–H32"], "free_energy_at_25_C_kJ_per_mol": {"ωB97M-V": 93.2, "PBE0-D3(BJ)": 88.7, "r²SCAN-D4": 79.7, "LC-ωPBE-D3(BJ)": 97.3, "ωB97M-V in C-PCM": 99.9}, "energy_without_thermal_terms_by_ωB97M-V_kJ_per_mol": 44.9, "note": "By ωB97M-V, with the thermal terms, it lies under a neighbouring minimum, and so is no barrier from that side.", "centre": "Si2", "centre's_charge": 0.35, "centre's_neighbours": [{"atoms": "Si2–H5", "group": "H, which leaves", "length_ang": 1.488, "bond_order": 0.92, "charge": -0.14}, {"atoms": "Si2–Ge1", "group": "GeH₃", "length_ang": 2.39, "bond_order": 0.97, "charge": 0.21, "angle_from_the_leaving_atom": 118}, {"atoms": "Si2–Ge3", "group": "GeH₃", "length_ang": 2.404, "bond_order": 0.94, "charge": 0.2, "angle_from_the_leaving_atom": 122}, {"atoms": "Si2–Ge4", "group": "GeH₃", "length_ang": 2.484, "bond_order": 0.82, "charge": 0.07, "angle_from_the_leaving_atom": 95}, {"atoms": "Si2–O6", "group": "O(O)", "length_ang": 2.114, "bond_order": 0.24, "charge": -0.52, "hydrogen_bonds_accepted": 1, "angle_from_the_leaving_atom": 83}], "other_changing_bonds": [{"atoms": "O6–H28", "length_ang": 1.554, "bond_order": 0.18}, {"atoms": "O11–H28", "length_ang": 1.023, "bond_order": 0.67}, {"atoms": "O11–H32", "length_ang": 1.311, "bond_order": 0.33}, {"atoms": "O13–H32", "length_ang": 1.125, "bond_order": 0.51}], "other_imaginary_modes_counted_as_real_per_cm": ["9i"]}, {"point": "intermediate 1", "what": "an adduct", "molecules": "Ge₃SiC₂H₁₃O₃⁻ + H₃O⁺ + 2 H₂O", "free_energy_at_25_C_kJ_per_mol": {"ωB97M-V": 93.7, "PBE0-D3(BJ)": 89.8, "r²SCAN-D4": 80.4, "LC-ωPBE-D3(BJ)": 99.4, "ωB97M-V in C-PCM": 100.6}, "energy_without_thermal_terms_by_ωB97M-V_kJ_per_mol": 43.3, "centre": "Si2", "centre's_charge": 0.38, "centre's_neighbours": [{"atoms": "Si2–H5", "group": "H, which leaves", "length_ang": 1.49, "bond_order": 0.91, "charge": -0.14}, {"atoms": "Si2–Ge1", "group": "GeH₃", "length_ang": 2.408, "bond_order": 0.93, "charge": 0.2, "angle_from_the_leaving_atom": 123}, {"atoms": "Si2–Ge3", "group": "GeH₃", "length_ang": 2.501, "bond_order": 0.8, "charge": 0.05, "angle_from_the_leaving_atom": 93}, {"atoms": "Si2–Ge4", "group": "GeH₃", "length_ang": 2.392, "bond_order": 0.96, "charge": 0.2, "angle_from_the_leaving_atom": 118}, {"atoms": "Si2–O6", "group": "O(O)", "length_ang": 2.036, "bond_order": 0.28, "charge": -0.52, "hydrogen_bonds_accepted": 1, "angle_from_the_leaving_atom": 85}]}, {"point": "saddle 3", "what": "Between the two ends of its descents, H5–O6 forms, Si2–H5 breaks, O6–O7 breaks and H23 moves from O11 to O10.", "unstable_mode_per_cm": "590i", "that_mode_mostly_changes": ["H5–O6", "O6–O7"], "free_energy_at_25_C_kJ_per_mol": {"ωB97M-V": 145.5, "PBE0-D3(BJ)": 125.5, "r²SCAN-D4": 92.5, "LC-ωPBE-D3(BJ)": 164.3, "ωB97M-V in C-PCM": 148.9}, "energy_without_thermal_terms_by_ωB97M-V_kJ_per_mol": 97.2, "centre": "Si2", "centre's_charge": 0.47, "centre's_neighbours": [{"atoms": "Si2–H5", "group": "H, which leaves", "length_ang": 1.56, "bond_order": 0.66, "charge": -0.1}, {"atoms": "Si2–Ge1", "group": "GeH₃", "length_ang": 2.395, "bond_order": 0.95, "charge": 0.19, "angle_from_the_leaving_atom": 123}, {"atoms": "Si2–Ge3", "group": "GeH₃", "length_ang": 2.48, "bond_order": 0.81, "charge": 0.1, "angle_from_the_leaving_atom": 88}, {"atoms": "Si2–Ge4", "group": "GeH₃", "length_ang": 2.399, "bond_order": 0.94, "charge": 0.18, "angle_from_the_leaving_atom": 123}, {"atoms": "Si2–O6", "group": "O(O)", "length_ang": 1.824, "bond_order": 0.44, "charge": -0.54, "hydrogen_bonds_accepted": 1, "angle_from_the_leaving_atom": 62}], "other_changing_bonds": [{"atoms": "H5–O6", "length_ang": 1.759, "bond_order": 0.18}, {"atoms": "O6–O7", "length_ang": 1.677, "bond_order": 0.68}, {"atoms": "O10–H23", "length_ang": 1.493, "bond_order": 0.2}, {"atoms": "O11–H23", "length_ang": 1.039, "bond_order": 0.62}]}, "the products' complex"], "barrier_at_25_C_kJ_per_mol": {"ωB97M-V": 145.5, "PBE0-D3(BJ)": 125.5, "r²SCAN-D4": 92.5, "LC-ωPBE-D3(BJ)": 164.3, "ωB97M-V in C-PCM": 148.9}}, "net_reaction": {"about": "That bond's reaction with the neutral reagent, between separate molecules in the continuum with no explicit water, each at 1 mol/L but for water, which is pure. The path's own products may differ from these, as by taking up water. Against eight measured equilibria, ωB97M-V's net reactions are 28 kJ/mol (109%) too favourable for the four in which HF replaces a borate's OH, and 6 (47%) off on average for the rest.", "smiles": "CC(=O)OO + [GeH3][SiH]([GeH3])[GeH3] >> CC(=O)O + O[Si]([GeH3])([GeH3])[GeH3]", "free_energy_at_25_C_kJ_per_mol": {"ωB97M-V": -400.2, "PBE0-D3(BJ)": -391.2, "r²SCAN-D4": -386.9, "LC-ωPBE-D3(BJ)": -401.4, "CCSD(T)": -408.5, "ωB97M-V in C-PCM": -395.9}, "energy_without_thermal_terms_by_ωB97M-V_kJ_per_mol": -406.8}, "starts_in_the_search": 11488, "doubts": ["Some of these results are doubtful; see the notes after them."], "series": ["Si–H, with H or GeH₃ on the centre, in which what changes is the number of GeH₃ groups on the centre", "Si–H, with OH or GeH₃ on the centre, in which what changes is the number of GeH₃ groups on the centre", "Si–H, with F or GeH₃ on the centre, in which what changes is the number of GeH₃ groups on the centre", "Si–H, with SiH₃ or GeH₃ on the centre, in which what changes is the number of GeH₃ groups on the centre", "M–H with three M′H₃ groups, in which what changes is the elements M and M′", "Si(GeH₃)₃–H with each etchant"], "structures_ang": {"the separate cluster": ["Ge -1.909 -0.690 0.993", "Si -0.333 0.466 -0.381", "Ge 1.278 1.575 0.994", "Ge 0.770 -1.084 -1.828", "H -2.629 0.277 1.957", "H -1.181 -1.755 1.840", "H -2.979 -1.405 0.141", "H -1.051 1.481 -1.202", "H 0.602 2.580 1.951", "H 2.040 0.540 1.848", "H 2.310 2.343 0.141", "H 1.814 -0.373 -2.716", "H 1.503 -2.151 -0.988", "H -0.236 -1.806 -2.750"], "the reactants' complex": ["Ge -1.433 0.490 2.297", "Si -0.508 1.338 0.264", "Ge 1.020 3.109 0.758", "Ge -2.234 2.148 -1.175", "H 0.229 0.255 -0.434", "O 1.812 -2.525 -1.266", "O 2.487 -1.604 -0.404", "C 1.984 -1.583 0.848", "C 2.787 -0.671 1.723", "O 1.023 -2.237 1.200", "O -1.458 -2.725 -0.033", "O -1.863 -1.544 -2.463", "O 0.707 -0.954 -3.035", "H -0.327 0.002 3.255", "H -2.401 -0.686 2.041", "H -2.228 1.604 3.011", "H 1.716 3.615 -0.524", "H 2.112 2.652 1.748", "H 0.268 4.298 1.392", "H -1.648 2.664 -2.507", "H -3.259 1.039 -1.505", "H -2.995 3.308 -0.501", "H 1.402 -1.893 -1.950", "H 3.359 -1.294 2.429", "H 3.477 -0.046 1.145", "H 2.094 -0.045 2.303", "H -2.427 -0.770 -2.314", "H -2.022 -2.295 0.630", "H -1.746 -1.951 -1.566", "H -0.263 -1.088 -2.859", "H 0.881 -0.029 -2.802", "H -0.546 -2.581 0.296"], "saddle 1": ["Ge -1.856 -3.366 1.020", "Si -1.819 -1.038 0.478", "Ge -3.215 -0.435 -1.370", "Ge -2.145 0.374 2.381", "H -0.363 -0.784 -0.108", "O 0.968 -0.749 -0.415", "O 2.659 -0.675 -0.900", "C 2.851 0.191 -1.854", "C 4.276 0.181 -2.369", "O 1.997 0.945 -2.325", "O -0.090 2.353 -1.203", "O 1.617 0.271 1.911", "O 0.700 2.764 1.383", "H -3.249 -3.743 1.562", "H -0.799 -3.674 2.098", "H -1.561 -4.210 -0.234", "H -2.981 1.043 -1.741", "H -2.901 -1.317 -2.594", "H -4.695 -0.621 -0.980", "H -3.525 0.040 2.985", "H -1.064 0.122 3.449", "H -2.130 1.858 1.974", "H 1.068 -0.101 2.618", "H 4.257 -0.202 -3.402", "H 4.939 -0.446 -1.760", "H 4.646 1.217 -2.392", "H 1.287 1.203 1.794", "H -0.939 1.898 -1.313", "H 1.215 -0.396 0.510", "H -0.093 2.926 1.916", "H 0.362 2.633 0.460", "H 0.585 1.739 -1.576"], "the products' complex": ["Ge 2.145 -2.577 -2.261", "Si 0.576 -0.994 -1.373", "Ge -0.588 -2.029 0.452", "Ge -0.996 -0.361 -3.063", "H 0.684 1.956 -1.199", "O 1.372 0.400 -0.901", "O -1.947 2.235 0.117", "C -1.605 1.844 1.329", "C -2.760 1.434 2.193", "O -0.434 1.845 1.707", "O 0.958 0.087 3.262", "O 2.854 0.138 1.284", "O 0.133 2.763 -1.367", "H 2.890 -2.008 -3.489", "H 3.206 -2.954 -1.202", "H 1.428 -3.873 -2.696", "H -1.300 -3.300 -0.063", "H -1.656 -1.106 1.070", "H 0.379 -2.461 1.577", "H -0.309 0.434 -4.193", "H -2.138 0.502 -2.490", "H -1.617 -1.632 -3.679", "H 1.954 0.331 -0.088", "H -2.402 0.907 3.086", "H -3.301 2.344 2.502", "H -3.460 0.805 1.626", "H 0.522 -0.778 3.220", "H 0.342 0.701 2.798", "H 2.216 0.062 2.039", "H 3.327 -0.708 1.265", "H 0.656 3.507 -1.031", "H -1.127 2.487 -0.432"], "saddle 2": ["Ge 0.376 2.951 0.959", "Si -0.949 1.452 -0.349", "Ge -0.024 0.642 -2.415", "Ge -2.374 3.208 -1.379", "H -2.079 0.758 0.326", "O 0.168 -0.183 0.389", "O -0.150 -0.447 1.768", "C -0.743 -1.625 1.972", "C -1.098 -1.817 3.417", "O -0.969 -2.442 1.091", "O 2.709 -0.554 0.238", "O 0.152 -3.045 -1.333", "O 2.650 -2.558 -1.143", "H 1.372 2.261 1.920", "H -0.506 3.895 1.812", "H 1.204 3.863 0.022", "H -0.048 1.760 -3.484", "H -0.876 -0.524 -2.974", "H 1.430 0.130 -2.327", "H -1.608 4.369 -2.085", "H -3.341 2.685 -2.488", "H -3.325 3.943 -0.382", "H -0.246 -2.508 -2.037", "H -2.193 -1.895 3.495", "H -0.741 -0.990 4.043", "H -0.665 -2.768 3.761", "H 3.043 -0.751 1.127", "H 1.713 -0.344 0.339", "H 1.642 -2.762 -1.261", "H -0.256 -2.716 -0.495", "H 3.009 -2.354 -2.024", "H 2.724 -1.635 -0.503"], "intermediate 1": ["Ge 0.747 -2.055 -1.199", "Si 1.698 -0.241 0.068", "Ge 4.067 -0.892 -0.399", "Ge 1.888 -0.503 2.438", "H 1.877 1.126 -0.497", "O -0.266 0.271 0.231", "O -0.420 1.586 0.803", "C -0.957 2.479 -0.032", "C -1.031 3.839 0.595", "O -1.335 2.217 -1.164", "O -2.238 -0.027 -2.429", "O -2.186 -1.117 1.330", "O -3.511 -1.395 -0.733", "H 0.513 -1.626 -2.670", "H 1.733 -3.247 -1.240", "H -0.601 -2.602 -0.681", "H 4.418 -1.042 -1.915", "H 4.546 -2.250 0.207", "H 5.137 0.129 0.111", "H 0.632 -0.083 3.237", "H 2.166 -1.987 2.779", "H 3.083 0.299 3.012", "H -1.404 -0.580 0.980", "H -0.734 3.824 1.651", "H -0.362 4.511 0.034", "H -2.058 4.219 0.493", "H -1.820 0.722 -1.937", "H -1.499 -0.543 -2.790", "H -2.967 -1.296 0.198", "H -2.636 -0.551 1.976", "H -3.494 -2.333 -0.995", "H -2.983 -0.853 -1.458"], "saddle 3": ["Ge 2.555 -1.902 0.727", "Si 0.571 -0.683 1.291", "Ge 0.847 -0.716 3.755", "Ge -1.417 -2.021 1.179", "H 0.532 0.874 1.365", "O 0.339 0.240 -0.265", "O 0.198 -0.595 -1.713", "C -0.974 -0.463 -2.254", "C -1.170 -1.320 -3.478", "O -1.886 0.261 -1.827", "O -1.979 2.090 -0.093", "O 1.668 2.396 -1.277", "O -0.533 3.882 -1.028", "H 3.827 -1.076 1.039", "H 2.658 -3.204 1.556", "H 2.634 -2.297 -0.767", "H -0.348 -0.057 4.506", "H 2.097 0.076 4.243", "H 0.991 -2.130 4.390", "H -1.345 -3.213 2.162", "H -2.664 -1.192 1.574", "H -1.700 -2.605 -0.226", "H -1.859 1.291 -0.747", "H -0.218 -1.693 -3.875", "H -1.796 -2.177 -3.181", "H -1.711 -0.744 -4.242", "H -1.593 1.815 0.758", "H -1.372 2.890 -0.465", "H 2.415 2.639 -0.709", "H 1.282 1.582 -0.865", "H -0.404 4.621 -0.413", "H 0.357 3.432 -1.116"]}, "notes_on_the_results": {"doubts": ["The structures' own method gives a barrier 42 kJ/mol lower, so ωB97M-V's own saddle may lie elsewhere."]}, "run_times": ["search by a learned potential (OrbMol-v2) plus a model of solvation, 2 runs (32 atoms): 397 to 993 s each on 32 vCPUs (AMD EPYC).", "convergence of saddles, with the descents to their ends, by B3LYP-D4 in C-PCM water, in PySCF, 3 runs (32 atoms): 1,283 to 2,656 s each on 16 vCPUs (AMD EPYC, Intel Xeon).", "relaxation of the lowest candidates by B3LYP-D4 in C-PCM water, in PySCF, 3 runs (32 atoms): 651 to 1,053 s each on 16 vCPUs (AMD EPYC, Intel Xeon).", "vibrations by B3LYP-D4 in C-PCM water, in PySCF, 6 runs (32 atoms): 1,022 to 1,557 s each on 32 vCPUs (AMD EPYC).", "def2-TZVPD single points in PySCF, in four functionals in SMD water, and in ωB97M-V also in C-PCM and a vacuum, 6 runs (32 atoms): 853 to 1,265 s each on 8 vCPUs (AMD EPYC).", "search by a learned potential (OrbMol-v2) plus a model of solvation, 4 runs (14 to 18 atoms): 23 to 634 s each on 16 vCPUs (AMD EPYC, Intel Xeon).", "relaxation of the lowest candidates by B3LYP-D4 in C-PCM water, in PySCF, 4 runs (8 to 18 atoms): 30 to 246 s each on 4 vCPUs (AMD EPYC).", "vibrations by B3LYP-D4 in C-PCM water, in PySCF, 3 runs (14 to 18 atoms): 179 to 214 s each on 16 vCPUs (AMD EPYC, Intel Xeon).", "search by a learned potential (OrbMol-v2) plus a model of solvation, 2 runs (8 to 9 atoms): 22 to 279 s each on 4 vCPUs (AMD EPYC).", "vibrations by B3LYP-D4 in C-PCM water, in PySCF, 2 runs (8 to 9 atoms): 50 to 58 s each on 4 vCPUs (AMD EPYC).", "relaxation of the lowest candidates by B3LYP-D4 in C-PCM water, in PySCF (15 atoms): 36 s on 8 vCPUs (AMD EPYC).", "def2-TZVPD single points in PySCF, in four functionals in SMD water, and in ωB97M-V also in C-PCM and a vacuum, 5 runs (8 to 18 atoms): 44 to 325 s each on 4 vCPUs (AMD EPYC)."]}